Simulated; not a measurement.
{"series": "Ions by the loss of OMe from Si(OH)₄₋ₙ(OMe)ₙ, in the gas", "what_changes": "the number of OH ligands that OMe replaces, n", "about": "These values are gathered from the members' own records, and the series may have further members that aren't given here. A pair of members is compared in the methods that have both. The methods disagree on it if two put it in opposite orders, each by more than any stated margin, and it's otherwise too close to tell if one is within that margin. Signs are counted likewise. A percentage is null where the mean size is within the margin. Agreement between methods doesn't show that they're right.", "quantities": [{"quantity": "the threshold at 0 K of dissociative attachment, with the electron on what is lost, in eV", "methods_and_checks": ["A threshold is the least energy that an electron has to bring for the parts at rest, with no barrier or resonance calculated, and a negative one means that the step gives out energy. Single points in PySCF, in a triple-zeta basis with diffuse functions (quadruple zeta for CCSD(T)), on ωB97X-D3(BJ) structures, with a shared spin–orbit shift and, unless the value is vertical, zero-point energy. A member may never have been made. Each ion has the lowest form that any start reached. Other isomers weren't searched for, and may lie lower. Thresholds of attachment aren't checked against measurements."], "members": [{"member": "e⁻ + Si(OH)3(OMe) → Si(OH)3 + OCH3⁻", "ωB97M-V": 3.86, "PBE0-D3(BJ)": 3.62, "r²SCAN-D4": 3.55, "B2GP-PLYP-D3(BJ)": 3.8, "CCSD(T)": 3.86}, {"member": "e⁻ + Si(OH)2(OMe)2 → Si(OH)2(OMe) + OCH3⁻", "ωB97M-V": 3.87, "PBE0-D3(BJ)": 3.63, "r²SCAN-D4": 3.56, "B2GP-PLYP-D3(BJ)": 3.8, "CCSD(T)": 3.87}, {"member": "e⁻ + Si(OH)(OMe)3 → Si(OH)(OMe)2 + OCH3⁻", "ωB97M-V": 3.88, "PBE0-D3(BJ)": 3.63, "r²SCAN-D4": 3.56, "B2GP-PLYP-D3(BJ)": 3.81, "CCSD(T)": 3.88}, {"member": "e⁻ + Si(OMe)4 → Si(OMe)3 + OCH3⁻", "ωB97M-V": 3.89, "PBE0-D3(BJ)": 3.64, "r²SCAN-D4": 3.57, "B2GP-PLYP-D3(BJ)": 3.81, "CCSD(T)": 3.88}], "agreement": {"margin": 0.05, "all methods": {"on_each_member's_sign": {"agree": 4, "disagree": 0}, "on_each_pair's_order": {"agree": 0, "disagree": 0, "too_close_to_tell": 6}}, "PBE0-D3(BJ) against ωB97M-V": {"on_each_member's_sign": {"agree": 4, "disagree": 0}, "on_each_pair's_order": {"agree": 0, "disagree": 0, "too_close_to_tell": 6}, "mean_difference": -0.245, "mean_absolute_difference_as_percent_of_the_mean_size": 6.3, "mean_absolute_difference_in_changes_between_members_as_percent_of_their_mean_size": null}, "r²SCAN-D4 against ωB97M-V": {"on_each_member's_sign": {"agree": 4, "disagree": 0}, "on_each_pair's_order": {"agree": 0, "disagree": 0, "too_close_to_tell": 6}, "mean_difference": -0.315, "mean_absolute_difference_as_percent_of_the_mean_size": 8.1, "mean_absolute_difference_in_changes_between_members_as_percent_of_their_mean_size": null}, "B2GP-PLYP-D3(BJ) against ωB97M-V": {"on_each_member's_sign": {"agree": 4, "disagree": 0}, "on_each_pair's_order": {"agree": 0, "disagree": 0, "too_close_to_tell": 6}, "mean_difference": -0.07, "mean_absolute_difference_as_percent_of_the_mean_size": 1.8, "mean_absolute_difference_in_changes_between_members_as_percent_of_their_mean_size": null}, "CCSD(T) against ωB97M-V": {"on_each_member's_sign": {"agree": 4, "disagree": 0}, "on_each_pair's_order": {"agree": 0, "disagree": 0, "too_close_to_tell": 6}, "mean_difference": -0.0025, "mean_absolute_difference_as_percent_of_the_mean_size": 0.1, "mean_absolute_difference_in_changes_between_members_as_percent_of_their_mean_size": null}}}, {"quantity": "the threshold at 0 K of dissociative ionisation, in eV", "methods_and_checks": ["A threshold is the least energy that an electron has to bring for the parts at rest, with no barrier or resonance calculated, and a negative one means that the step gives out energy. Single points in PySCF, in a triple-zeta basis with diffuse functions (quadruple zeta for CCSD(T)), on ωB97X-D3(BJ) structures, with a shared spin–orbit shift and, unless the value is vertical, zero-point energy. A member may never have been made. Each ion has the lowest form that any start reached. Other isomers weren't searched for, and may lie lower. The check that follows covers only the members that are marked as within it. On 16 measured thresholds of dissociative ionisation (of halomethanes, three hydrides and three carbonyls), ωB97M-V is off by a mean of 0.25 eV (2.1%), which passes the limit of 3% that was set beforehand, as do its trends."], "members": [{"member": "e⁻ + Si(OH)3(OMe) → Si(OH)3⁺ + OCH3 + 2 e⁻", "ωB97M-V": 11.92, "PBE0-D3(BJ)": 11.81, "r²SCAN-D4": 11.79, "B2GP-PLYP-D3(BJ)": 11.98, "CCSD(T)": 12.11}, {"member": "e⁻ + Si(OH)2(OMe)2 → Si(OH)2(OMe)⁺ + OCH3 + 2 e⁻", "ωB97M-V": 11.69, "PBE0-D3(BJ)": 11.57, "r²SCAN-D4": 11.56, "B2GP-PLYP-D3(BJ)": 11.71, "CCSD(T)": 11.86}, {"member": "e⁻ + Si(OH)(OMe)3 → Si(OH)(OMe)2⁺ + OCH3 + 2 e⁻", "ωB97M-V": 11.49, "PBE0-D3(BJ)": 11.37, "r²SCAN-D4": 11.36, "B2GP-PLYP-D3(BJ)": 11.49, "CCSD(T)": 11.65}, {"member": "e⁻ + Si(OMe)4 → Si(OMe)3⁺ + OCH3 + 2 e⁻", "ωB97M-V": 11.3, "PBE0-D3(BJ)": 11.18, "r²SCAN-D4": 11.17, "B2GP-PLYP-D3(BJ)": 11.29, "CCSD(T)": 11.45}], "agreement": {"margin": 0.05, "all methods": {"on_each_member's_sign": {"agree": 4, "disagree": 0}, "on_each_pair's_order": {"agree": 6, "disagree": 0}}, "PBE0-D3(BJ) against ωB97M-V": {"on_each_member's_sign": {"agree": 4, "disagree": 0}, "on_each_pair's_order": {"agree": 6, "disagree": 0}, "mean_difference": -0.118, "mean_absolute_difference_as_percent_of_the_mean_size": 1.0, "mean_absolute_difference_in_changes_between_members_as_percent_of_their_mean_size": 1.5}, "r²SCAN-D4 against ωB97M-V": {"on_each_member's_sign": {"agree": 4, "disagree": 0}, "on_each_pair's_order": {"agree": 6, "disagree": 0}, "mean_difference": -0.13, "mean_absolute_difference_as_percent_of_the_mean_size": 1.1, "mean_absolute_difference_in_changes_between_members_as_percent_of_their_mean_size": 0.0}, "B2GP-PLYP-D3(BJ) against ωB97M-V": {"on_each_member's_sign": {"agree": 4, "disagree": 0}, "on_each_pair's_order": {"agree": 6, "disagree": 0}, "mean_difference": 0.0175, "mean_absolute_difference_as_percent_of_the_mean_size": 0.2, "mean_absolute_difference_in_changes_between_members_as_percent_of_their_mean_size": 11.2}, "CCSD(T) against ωB97M-V": {"on_each_member's_sign": {"agree": 4, "disagree": 0}, "on_each_pair's_order": {"agree": 6, "disagree": 0}, "mean_difference": 0.167, "mean_absolute_difference_as_percent_of_the_mean_size": 1.4, "mean_absolute_difference_in_changes_between_members_as_percent_of_their_mean_size": 6.3}}}, {"quantity": "the threshold at 0 K of dissociative attachment, with the electron on what remains, in eV", "methods_and_checks": ["A threshold is the least energy that an electron has to bring for the parts at rest, with no barrier or resonance calculated, and a negative one means that the step gives out energy. Single points in PySCF, in a triple-zeta basis with diffuse functions (quadruple zeta for CCSD(T)), on ωB97X-D3(BJ) structures, with a shared spin–orbit shift and, unless the value is vertical, zero-point energy. A member may never have been made. Each ion has the lowest form that any start reached. Other isomers weren't searched for, and may lie lower. Thresholds of attachment aren't checked against measurements."], "members": [{"member": "e⁻ + Si(OH)3(OMe) → Si(OH)3⁻ + OCH3", "ωB97M-V": 3.88, "PBE0-D3(BJ)": 3.8, "r²SCAN-D4": 3.84, "B2GP-PLYP-D3(BJ)": 4.05, "CCSD(T)": 4.05}, {"member": "e⁻ + Si(OH)2(OMe)2 → Si(OH)2(OMe)⁻ + OCH3", "ωB97M-V": 3.85, "PBE0-D3(BJ)": 3.76, "r²SCAN-D4": 3.79, "B2GP-PLYP-D3(BJ)": 4.03, "CCSD(T)": 4.02}, {"member": "e⁻ + Si(OH)(OMe)3 → Si(OH)(OMe)2⁻ + OCH3", "ωB97M-V": 3.81, "PBE0-D3(BJ)": 3.72, "r²SCAN-D4": 3.76, "B2GP-PLYP-D3(BJ)": 4.01, "CCSD(T)": 3.99}, {"member": "e⁻ + Si(OMe)4 → Si(OMe)3⁻ + OCH3", "ωB97M-V": 3.82, "PBE0-D3(BJ)": 3.71, "r²SCAN-D4": 3.73, "B2GP-PLYP-D3(BJ)": 4.02, "CCSD(T)": 3.99}], "agreement": {"margin": 0.05, "all methods": {"on_each_member's_sign": {"agree": 4, "disagree": 0}, "on_each_pair's_order": {"agree": 0, "disagree": 0, "too_close_to_tell": 6}}, "PBE0-D3(BJ) against ωB97M-V": {"on_each_member's_sign": {"agree": 4, "disagree": 0}, "on_each_pair's_order": {"agree": 2, "disagree": 0, "too_close_to_tell": 4}, "mean_difference": -0.0925, "mean_absolute_difference_as_percent_of_the_mean_size": 2.4, "mean_absolute_difference_in_changes_between_members_as_percent_of_their_mean_size": null}, "r²SCAN-D4 against ωB97M-V": {"on_each_member's_sign": {"agree": 4, "disagree": 0}, "on_each_pair's_order": {"agree": 2, "disagree": 0, "too_close_to_tell": 4}, "mean_difference": -0.06, "mean_absolute_difference_as_percent_of_the_mean_size": 1.6, "mean_absolute_difference_in_changes_between_members_as_percent_of_their_mean_size": null}, "B2GP-PLYP-D3(BJ) against ωB97M-V": {"on_each_member's_sign": {"agree": 4, "disagree": 0}, "on_each_pair's_order": {"agree": 0, "disagree": 0, "too_close_to_tell": 6}, "mean_difference": 0.187, "mean_absolute_difference_as_percent_of_the_mean_size": 4.9, "mean_absolute_difference_in_changes_between_members_as_percent_of_their_mean_size": null}, "CCSD(T) against ωB97M-V": {"on_each_member's_sign": {"agree": 4, "disagree": 0}, "on_each_pair's_order": {"agree": 2, "disagree": 0, "too_close_to_tell": 4}, "mean_difference": 0.172, "mean_absolute_difference_as_percent_of_the_mean_size": 4.5, "mean_absolute_difference_in_changes_between_members_as_percent_of_their_mean_size": null}}}]}